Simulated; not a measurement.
{"formula": "Ba5PdAu2N", "space_group": "Cmc2_1", "property": "Mössbauer parameters", "of": {"nucleus": "197Au"}, "method": {"name": "r²SCAN", "program": "dft", "known_error": "Those of linear gold(I) were 11 to 38% too small, and those of square-planar gold(III) up to 1.9 mm/s off, most of all where the measured one is near zero."}, "notes": ["Spin–orbit coupling is left out, which can move the gradients at and beside Au. In our tests it moved some heavy elements' by next to nothing, and Bi's in Bi₂Se₃ by over half.", "Where the asymmetry is near 1, the signs and Vzz's axis say little.", "The line was fitted to shifts from −1.47 to +2.45 mm/s, so one outside that range may be further off."], "values": {"sites": {"Au1": {"isomer_shift_mm_per_s": null, "quadrupole_splitting_mm_per_s": -0.87, "Vzz_1e21_V_per_m2": -7.39, "asymmetry": 0.86, "Vzz_axis": "at 79° to its shortest bond (to Ba)"}, "Au2": {"isomer_shift_mm_per_s": null, "quadrupole_splitting_mm_per_s": 0.99, "Vzz_1e21_V_per_m2": 8.54, "asymmetry": 0.74, "Vzz_axis": "towards a neighbouring Ba"}}}, "structure": {"cell": {"a": 4.645, "b": 19.05, "c": 13.78}, "sites": [["Ba", "4a", 0, 0.0144, 0], ["Ba", "4a", 0, 0.1263, 0.2261], ["Ba", "4a", 0, 0.1611, 0.6093], ["Ba", "4a", 0, 0.2241, 0.906], ["Ba", "4a", 0, 0.461, 0.2556], ["Pd", "4a", 0, 0.2953, 0.2526], ["Au", "4a", 0, 0.3562, 0.5415], ["Au", "4a", 0, 0.3958, 0.9154], ["N", "4a", 0, 0.0206, 0.6683]], "relaxed_in": "r²SCAN", "starting_structure": "a calculated one from the Alexandria database"}, "ground_state": {"method": "r²SCAN", "program": "dft", "energy_above_hull_meV_per_atom": 64, "magnetic_order": "none"}, "notes_on_the_results": {"notes": ["The parameters are for atoms at rest. Velocities are for the γ ray of 77.3 keV. The splitting has the sign of eQVzz, for the ground level's tabulated quadrupole moment Q of +547 mb (Stone, IAEA, INDC(NDS)-0833, 2021). A site's number counts its element's sites in the structure's order.", "At Au1 the isomer shift comes out as +7.75 mm/s.", "At Au2 the isomer shift comes out as +7.67 mm/s.", "By Löwdin's projections in the DFT code, Au1's d orbitals hold 9.74 electrons, and dxy + dx²−y² − (dxz + dyz)/2 − dz² is −0.02, with z along the axis of Vzz; Au2's d orbitals hold 9.74 electrons, and dxy + dx²−y² − (dxz + dyz)/2 − dz² is +0.01, with z along the axis of Vzz. These counts move charge from anions to cations, so they compare only between sites with like neighbours, and to about 0.03 electron. A positive imbalance makes Vzz more positive, but uneven p orbitals, which aren't counted, often outweigh it.", "The isomer shift is against a source in Pt, from the density at the nucleus by a straight line that is fitted to the measured shifts of 12 sites. It misses those by nearly a fifth of their range, so the shift isn't given as a value."]}, "run_times": {"this_property": ["r²SCAN single point with electric field gradients (18 atoms, 432 k-points): 2.1 min on 16 vCPUs (Intel Xeon).", "r²SCAN single point with electric field gradients on a coarser k-mesh as a check (18 atoms, 180 k-points): 4.1 min on 4 vCPUs (Intel Xeon).", "r²SCAN single point (18 atoms, 180 k-points): 46 s on 16 vCPUs (AMD EPYC).", "Together these used 62 vCPU-minutes."]}}